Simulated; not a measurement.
{"formula": "C14H13N3O", "space_group": "P2_1", "property": "relaxed structure and formation energy", "method": {"name": "r²SCAN+rVV10", "program": "dft", "known_error": "On molecular and organic crystals with hydrogen in our tests, none with a Hubbard U, it put 14 formation energies 0.1 eV per atom below their measured enthalpies, and made volumes 5% too small, on average. Its competing phases and elements may have used any of our builds. Put on one zero, their energies agreed within 0.13 meV per atom in nine of ten, but about one magnetic run in fifty ended in another state."}, "notes": ["The hull is built from a list of measured and predicted phases of these elements, in the same method. Most of those were relaxed by a learned potential and then loosely by DFT, which in a few left the potential's cell as it was.", "The formation energy leaves out zero-point energy, which matters with so much hydrogen.", "The cohesive energy is relative to free atoms, and not to free molecules.", "An organic compound can lie far above the hull and still keep, since its bonds change only over high barriers.", "The groups are judged by their atoms' distances, and leave out bonds to metals.", "A label such as C1 counts that element's sites, in the structure's order.", "The formation energy is relative to graphite, H₂ molecules, O₂ molecules and N₂ molecules.", "Our list of phases has no other structure of this formula, so none was compared.", "In a crystal of molecules, the gap in r²SCAN+rVV10 was typically 35 to 45% narrower than by G₀W₀ in our tests."], "caution": "Some of these results are doubtful; see the notes after them.", "structure": {"cell": {"a": 6.194, "b": 9.009, "c": 10.614, "beta": 103.32}, "sites": [["C", "2a", 0.082, 0, 0.1608], ["C", "2a", -0.0429, 0.5381, 0.9698], ["C", "2a", -0.0062, 0.6181, 0.4655], ["C", "2a", 0.0749, 0.4109, 0.8005], ["C", "2a", 0.0951, 0.5921, 0.3621], ["C", "2a", 0.1465, 0.4907, 0.0569], ["C", "2a", 0.2838, 0.0575, 0.2542], ["C", "2a", 0.1044, 0.7103, 0.5624], ["C", "2a", 0.2642, 0.36, 0.8876], ["C", "2a", 0.3037, 0.4006, 0.018], ["C", "2a", 0.3031, 0.6568, 0.3587], ["C", "2a", 0.368, 0.7595, 0.9286], ["C", "2a", 0.3129, 0.7743, 0.56], ["C", "2a", 0.4157, 0.7486, 0.46], ["H", "2a", 0.1663, 0.0703, 0.534], ["H", "2a", 0.1579, 0.1079, 0.9942], ["H", "2a", 0.0502, 0.3807, 0.6992], ["H", "2a", 0.2847, 0.0252, 0.3532], ["H", "2a", 0.0299, 0.7376, 0.6424], ["H", "2a", 0.2406, 0.7359, 0.8421], ["H", "2a", 0.4367, 1.0152, 0.2322], ["H", "2a", 0.2927, 0.1785, 0.25], ["H", "2a", 0.2927, 0.8099, 1.0018], ["H", "2a", 0.4527, 0.6573, 0.9672], ["H", "2a", 0.3793, 0.2883, 0.8535], ["H", "2a", 0.4264, 0.2993, 0.5423], ["H", "2a", 0.3912, 0.846, 0.6397], ["O", "2a", 0.4811, 0.3592, 0.1103], ["N", "2a", 0.0199, 0.5163, 0.2512], ["N", "2a", 0.1789, 0.538, 0.1878], ["N", "2a", 0.3522, 0.6205, 0.245]], "relaxed_in": "r²SCAN+rVV10", "before_relaxation": {"source": "a measured one from the Crystallography Open Database", "space_group": "P2_1", "cell": {"a": 7.16, "b": 8.256, "c": 11.034, "beta": 103.45}, "sites": [["C", "2a", 0.0144, 0, 0.1425], ["C", "2a", 0.021, 0.5431, 0.9826], ["C", "2a", 0.0972, 0.5974, 0.4769], ["C", "2a", 0.1215, 0.4063, 0.8199], ["C", "2a", 0.1694, 0.5856, 0.3677], ["C", "2a", 0.188, 0.4957, 0.0643], ["C", "2a", 0.1948, 0.059, 0.2321], ["C", "2a", 0.2044, 0.6848, 0.5726], ["C", "2a", 0.2882, 0.3592, 0.9013], ["C", "2a", 0.3261, 0.404, 0.0259], ["C", "2a", 0.3395, 0.6629, 0.3605], ["C", "2a", 0.3513, 0.8312, 0.9165], ["C", "2a", 0.3761, 0.7606, 0.5651], ["C", "2a", 0.4473, 0.7527, 0.4615], ["H", "2a", 0.0172, 0.0481, 0.5175], ["H", "2a", 0.0689, 0.1045, 0.9887], ["H", "2a", 0.0995, 0.3742, 0.737], ["H", "2a", 0.1605, 0.1253, 0.2951], ["H", "2a", 0.162, 0.6946, 0.6458], ["H", "2a", 0.2561, 0.8043, 0.8425], ["H", "2a", 0.2683, 0.9677, 0.2707], ["H", "2a", 0.2701, 0.1214, 0.1875], ["H", "2a", 0.3104, 0.9247, 0.9552], ["H", "2a", 0.3679, 0.7415, 0.9734], ["H", "2a", 0.3768, 0.2964, 0.8726], ["H", "2a", 0.4387, 0.304, 0.5426], ["H", "2a", 0.4439, 0.8185, 0.6336], ["O", "2a", 0.4845, 0.3628, 0.113], ["N", "2a", 0.0939, 0.5115, 0.2588], ["N", "2a", 0.2199, 0.5468, 0.1922], ["N", "2a", 0.3698, 0.6366, 0.2453]]}}, "values": {"formation_energy_eV_per_atom": -0.021, "energy_above_hull_meV_per_atom": 246, "cohesive_energy_eV_per_atom": 5.04, "band_gap_eV": 2.84, "gap_is_direct": true, "least_direct_gap_eV": 2.84, "density_g_per_cm3": 1.38, "volume_Å3_per_atom": 9.3, "magnetic_order": "none", "covalent_groups_of_non_metals_per_formula_unit": {"C14H13N3O": 1}, "dimensions_of_bonding": 0, "is_polar": true, "nearest_neighbours_Å": {"C–H": 1.08, "N–N": 1.33, "C–N": 1.35, "C–O": 1.35, "C–C": 1.38}, "neighbours": {"C1": "3 C (2 at 1.39 and 1 at 1.50 Å)", "C2, C3, C4, C8, C9, C13 and C14": "1 H at 1.08 to 1.09 Å and 2 C at 1.38 to 1.42 Å (C–C–C 117 to 122°)", "C5, C6 and C11": "1 N at 1.35 to 1.42 Å and 2 C at 1.38 to 1.42 Å", "C7": "3 H at 1.09 Å and 1 C at 1.50 Å", "C10": "1 O at 1.35 Å and 2 C at 1.40 Å", "C12": "3 H (1 at 1.08 and 2 at 1.09 Å) and 1 O at 1.42 Å", "H1, H2, H3, H4, H5, H6, H7, H8, H9, H10, H11, H12 and H13": "1 C at 1.08 to 1.09 Å", "O": "2 C at 1.35 and 1.42 Å (116° apart)", "N1 and N3": "1 N at 1.33 Å and 1 C at 1.35 Å (N–N–C 103°)", "N2": "2 N at 1.33 Å and 1 C at 1.42 Å"}, "lowest_mixture_of_other_formulas": [{"formula": "C", "share_of_atoms": 0.435}, {"formula": "NH3", "space_group": "P2_13", "share_of_atoms": 0.258, "formation_energy_eV_per_atom": -0.365, "structure_is_from": "the Materials Project"}, {"formula": "NH3·H2O", "space_group": "Pbca", "share_of_atoms": 0.226, "formation_energy_eV_per_atom": -0.675}, {"formula": "CH4", "space_group": "I-43m", "share_of_atoms": 0.081, "formation_energy_eV_per_atom": -0.258, "structure_is_from": "the Materials Project"}], "energy_above_that_mixture_meV_per_atom": 246}, "measured": ["The calculation began from the structure of COD 2227759 (Chen et al., Acta Crystallographica E, 2010, doi:10.1107/S1600536810031363)."], "notes_on_the_results": {"notes": ["DFT reaches this structure both by itself and after a learned potential has taken the relaxation's first steps. No distortion of lower symmetry was looked for, except any that an order of spins or orbitals brings, so the crystal may be unstable against one.", "The crystal's relaxation moved far from the starting structure.", "Its volume ends 9% smaller and its cell's a ends 13% shorter than in the measured structure from which it began. The calculation leaves out thermal and zero-point expansion.", "The strongest bonds, judged by their lengths, form separate C₁₄H₁₃ON₃ groups, and the shortest contact between those is H–H at 2.22 Å. Between atoms other than H it is C–C at 3.23 Å.", "No moments survive from a start with parallel spins.", "The band gap is direct, at the zone-boundary point k = (0.5, 0, 0). Here k is in the reciprocal axes of the conventional cell."]}, "run_times": {"relaxation_and_ground_state": ["The learned potential PET-MAD, first guess at the structure, which DFT may not use (62 atoms): 82 s on 4 vCPUs (AMD EPYC).", "r²SCAN+rVV10 single point, 2 runs (62 atoms, 16 k-points, spin-polarised): 16 s each on 16 vCPUs (AMD EPYC).", "r²SCAN+rVV10 relaxation, 5 runs (62 atoms): from 11 s (20 k-points, 2 steps) to 53 s (16 k-points, 19 steps) on 16 vCPUs (AMD EPYC), summing to 2.1 min.", "r²SCAN+rVV10 single point with band energies, 3 runs (62 atoms, 20 k-points): from 13 s (bands at 10 k-points) to 39 s (bands at 69 k-points) on 16 vCPUs (AMD EPYC), summing to 69 s.", "Together these used 67 vCPU-minutes."]}}